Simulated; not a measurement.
{"formula": "ZrS2", "space_group": "P-3m1", "property": "surface energy and band edges", "of": {"face": "(0 0 0 1)", "termination": "S, with Zr at 1.44 Å beneath it as cut"}, "method": {"name": "r²SCAN+rVV10 on a slab, with HSE06 for the band edges that are marked so", "program": "dft", "known_error": "In our tests on ten faces, ionisation energies were on average 0.4 eV off in HSE06 and 0.8 in r²SCAN, and up to 1.1 and 1.7 too low (MgO), and seven faces' affinities 0.3 and 0.4 eV off on average, and up to 0.9 and 1.2; the surface energy is untested."}, "notes": ["Layers, chains or molecules can stay where the learned potential left them, with forces under the limit, so the outer atoms' moves are unsure.", "The cut breaks no bond between nearest neighbours.", "The slab is bare and stoichiometric. A learned potential (PET-OMat) chose its cut and starting positions, from which r²SCAN+rVV10 relaxed it, with its middle held. A reconstruction may have been missed.", "The remaining notes are on the crystal's structure and ground state.", "The gap in r²SCAN+rVV10 is typically 20 to 30% too narrow, by our tests."], "structure": {"cell": {"a": 3.674, "c": 5.86}, "sites": [["Zr", "1a", 0, 0, 0], ["S", "2d", "1/3", "2/3", 0.2462]], "relaxed_in": "r²SCAN+rVV10", "starting_structure": "a calculated one from the Materials Project", "slab": {"atoms": 12, "thickness_A": 23.4, "surface_cell": {"a": 3.67, "b": 3.67, "gamma": 120.0}}}, "values": {"surface_energy_J_per_m2": 0.15, "cleavage_energy_meV_per_A2": 19.1, "ionisation_energy_eV": 6.55, "electron_affinity_eV": 5.39, "ionisation_energy_hse06_eV": 6.86, "electron_affinity_hse06_eV": 5.19, "gap_at_face_eV": 1.16, "tensile_surface_stress_averaged_over_directions_N_per_m": -0.1, "outer_atoms_move_out_from_slab_middle_A": {"S": 0.01}}, "measured": ["Measured on ZrS2 (P-3m1): ionisation energy 6.9 eV (single crystal, (001) face, photoemission threshold)."], "ground_state": {"method": "r²SCAN+rVV10", "program": "dft", "energy_above_hull_meV_per_atom": 0, "magnetic_order": "none"}, "run_times": {"this_property": ["The learned potential PET-OMat, first guess at the structure, which DFT may not use (3 atoms): 10 s on 4 vCPUs (Intel Xeon).", "The learned potential PET-OMat, screening and relaxations of candidate slabs (at most 128 atoms, 12 faces): 46 s on 16 vCPUs (AMD EPYC).", "r²SCAN+rVV10 relaxation in a fixed cell, 2 runs (25 k-points, cell with vacuum): 14 s (12 atoms, 2 steps) and 23 s (9 atoms, 5 steps) on 4 vCPUs (AMD EPYC).", "r²SCAN+rVV10 single point, 4 runs: from 2 s (3 atoms, 180 k-points) to 9 s (12 atoms, 36 k-points, cell with vacuum) on 4 vCPUs (AMD EPYC), summing to 26 s.", "r²SCAN+rVV10 single point with band energies, 3 runs: from 2 s (3 atoms, 144 k-points, bands at 1 k-point) to 13 s (12 atoms, 36 k-points, bands at 16 k-points, cell with vacuum) on 4 vCPUs (AMD EPYC), summing to 18 s.", "HSE06 single point with band energies (3 atoms, 288 k-points, bands at 3 k-points): 39 s on 16 vCPUs (AMD EPYC).", "HSE06 single point (9 atoms, 16 k-points, cell with vacuum): 14 s on 16 vCPUs (AMD EPYC).", "Together these used 32 vCPU-minutes."]}}